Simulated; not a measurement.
{"formula": "Rb2SnBr6", "space_group": "Fm-3m", "property": "relaxed structure and ground state", "method": {"name": "AM05", "program": "VASP 6.6.1", "in_general": "The crystal is relaxed with density functional theory in VASP, a plane-wave PAW code, using AM05, a GGA functional, with spin. DFT starts from a learned potential's guess (PET-MAD or PET-OMat) where that lies near the starting structure, and from the starting structure too where the guess goes far. A few collinear magnetic orders are tried wherever a moment survives, and the relaxation keeps the starting symmetry unless such an order lowers it. All this is at 0 K, for perfectly ordered crystals, without zero-point energy, spin–orbit coupling, a Hubbard U or long-range dispersion forces. VASP gives the energies, forces and stresses, and our own optimiser moves the atoms and the cell, with the stress corrected for the finite cutoff."}, "structure": {"cell": {"a": 10.925}, "sites": [["Rb", "8c", 0.25, 0.25, 0.25], ["Sn", "4a", 0, 0, 0], ["Br", "24e", 0.2399, 0, 0]], "relaxed_in": "AM05", "starting_structure": "a calculated one from the Materials Project", "before_relaxation": {"space_group": "Fm-3m", "cell": {"a": 10.782}, "sites": [["Rb", "8c", 0.25, 0.25, 0.25], ["Sn", "4a", 0, 0, 0], ["Br", "24e", 0.2432, 0, 0]]}}, "values": {"volume_Å3_per_atom": 36.22, "density_g_per_cm3": 3.92, "formation_energy_eV_per_atom": -1.195, "band_gap_eV": 1.44, "least_direct_gap_eV": 1.44, "magnetic_order": "none"}, "notes_on_the_results": {"notes": ["Relaxed Rb₂SnBr₆: space group Fm-3m, 9 atoms in the primitive cell, 36.22 Å³ per atom, 3.92 g/cm³", "Neighbours: Rb has 12 Br at 3.86 Å [RbBr₁₂ cuboctahedron]. Sn has 6 Br at 2.62 Å [SnBr₆ octahedron]. Br has 1 Sn at 2.62 Å and 4 Rb at 3.86 Å.", "Formation energy: −1.195 eV per atom, from bcc Rb (space group Im-3m), grey Sn (space group Fd-3m) and solid Br₂ (space group Cmce).", "Magnetism: no moments survive from a start with parallel spins.", "Band gap (AM05): 1.44 eV, direct, at Γ."]}, "run_times": {"this_calculation": ["VASP, AM05 single point (9 atoms, 16 k-points, spin-polarised, light settings): 21 s on 16 vCPUs (Intel Xeon).", "The learned potential PET-OMat, finite-difference Hessian to precondition DFT's relaxation, 3 runs (9 atoms): 7 to 9 s each on 4 vCPUs (AMD EPYC), summing to 24 s.", "VASP, AM05 relaxation, 3 runs (9 atoms): from 50 s (16 k-points, 3 steps) to 2.2 min (4×4×4 k-mesh, 5 steps) on 16 vCPUs, summing to 3.9 min.", "VASP, AM05 single point with band energies (9 atoms, 3×3×3 k-mesh, bands at 22 k-points): 55 s on 16 vCPUs (AMD EPYC).", "Together these used 85 vCPU-minutes."]}}